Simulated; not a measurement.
{"formula": "Ti3Zn3N", "space_group": "Fd-3m", "property": "Raman spectrum", "method": {"name": "harmonic modes at Γ, from force constants by displacements in r²SCAN", "program": "The DFT code, with our own scripts for the modes and their symmetries", "known_error": "In our tests on 8 metals, half of 23 measured Raman lines were met within 2.1%, but three were 13 to 15% off."}, "notes": ["The lines' areas aren't calculated.", "The magnetic order has less symmetry than the atoms, and the modes are averaged over its domains, so any splitting that it causes is left out.", "Scattering by magnons is left out.", "The k-points can move a metal's low modes far: in our tests a denser mesh raised one by half in one metal, and made a large imaginary one real in another."], "caution": "Some of these results are doubtful; see the notes after them.", "structure": {"origin_choice": 2, "cell": {"a": 11.4}, "sites": [["Ti", "48f", 0.4445, 0.125, 0.125], ["Zn", "16c", 0, 0, 0], ["Zn", "32e", 0.2089, 0.2089, 0.2089], ["N", "16d", 0.5, 0.5, 0.5]], "relaxed_in": "r²SCAN", "starting_structure": "a calculated one from the Materials Project"}, "values": {"lines_allowed_by_symmetry": 9, "strongest_line_cm-1": null, "strongest_line_percent_of_area": null, "strongest_line_efficiency_1e-9_per_cm_per_sr": null, "total_efficiency_1e-9_per_cm_per_sr": null, "lines": [{"frequency_cm-1": 141, "symmetry": "Eg", "kinetic_energy_and_motion": "Ti 94%"}, {"frequency_cm-1": 147, "symmetry": "T2g", "kinetic_energy_and_motion": "Zn 81%, Ti 19%"}, {"frequency_cm-1": 184, "symmetry": "Eg", "kinetic_energy_and_motion": "Zn 94%"}, {"frequency_cm-1": 195, "symmetry": "T2g", "kinetic_energy_and_motion": "Zn 84%, Ti 16%"}, {"frequency_cm-1": 205, "symmetry": "T2g", "kinetic_energy_and_motion": "Ti 79%, Zn 21%"}, {"frequency_cm-1": 213, "symmetry": "A1g", "kinetic_energy_and_motion": "Zn 99%"}, {"frequency_cm-1": 258, "symmetry": "A1g", "kinetic_energy_and_motion": "Ti 99%"}, {"frequency_cm-1": 279, "symmetry": "T2g", "kinetic_energy_and_motion": "Ti 86%"}, {"frequency_cm-1": 305, "symmetry": "T2g", "kinetic_energy_and_motion": "Ti 100%"}], "optical_modes_by_where_symmetry_allows_them": {"Raman": "2A1g + 2Eg + 5T2g", "infrared": "8T1u", "neither Raman nor infrared": "4A2u + 4Eu + 3T1g + 5T2u"}}, "ground_state": {"method": "r²SCAN", "program": "dft", "energy_above_hull_meV_per_atom": 0, "magnetic_order": "antiferromagnetic", "kind_of_order_is_decided_in_this_method": false}, "notes_on_the_results": {"notes": ["In r²SCAN the crystal has no gap, so any laser would be in resonance.", "A separate calculation of its harmonic spectrum, by frozen waves, found no imaginary mode at its own wavevectors.", "The remaining notes are on the crystal's structure and ground state.", "The magnetic order is undecided, since the lowest states are too close to rank with confidence. DFT often gives a metal weak moments that the real one lacks, so this one's may not be real."]}, "run_times": {"this_property": ["r²SCAN finite-difference Γ-point phonons with their ground state (28 atoms, 6×6×6 k-mesh, spin-polarised): 2.3 h on 16 vCPUs (AMD EPYC)."]}}